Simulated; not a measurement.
{"formula": "C6H12MnO14P2", "space_group": "P-1", "property": "electric field gradients and quadrupole couplings", "method": {"name": "r²SCAN+U+rVV10 (U = 1.7 eV on Mn)", "program": "dft", "known_error": "In our tests on 74 crystals, none a known magnet or with a U, 83 quadrupole couplings lay typically 10% from the measured ones, but small ones can be far off, and in four salts with nearly degenerate d orbitals Fe's Mössbauer splittings were mostly 1.6 to 3 times too large."}, "notes": ["The gradients are for atoms at rest. Vzz is the tensor's principal value of largest size. A coupling is the size of eQVzz/h, for the isotope's tabulated quadrupole moment Q (Stone, IAEA, INDC(NDS)-0833, 2021). A site's number counts its element's sites in the structure's order.", "The gradients are those of the magnetic state, whose order, uneven filling of the orbitals or slight distortion can give a site a gradient or an asymmetry that the structure's symmetry forbids. Where it makes a site's atoms differ, the largest is given. An NQR line leaves out the hyperfine field of that order, which would split it.", "Our tests had no ²H. Where water or a CH₃, NH₃ or NH₄ group turns, a measured coupling is an average, and can be far smaller.", "The remaining notes are on the crystal's structure and ground state.", "In our tests on oxides of divalent Mn or Ni, the gap in r²SCAN with a U was mostly too narrow, by up to 1.8 eV.", "r²SCAN+U+rVV10 can choose the wrong magnetic order, or give one to a crystal that really has none."], "caution": "Some of these results are doubtful; see the notes after them.", "values": {"sites": {"Mn": {"Vzz_1e21_V_per_m2": 4.1, "asymmetry": 0.39, "Vzz_axis": "towards a neighbouring O", "isotope": "55Mn", "quadrupole_coupling_size_MHz": 32.7, "highest_NQR_line_MHz": 9.55}, "H1": {"Vzz_1e21_V_per_m2": 2.91, "asymmetry": 0.05, "isotope": "2H", "quadrupole_coupling_size_MHz": 0.201, "highest_NQR_line_MHz": 0.153}, "H2": {"Vzz_1e21_V_per_m2": 2.94, "asymmetry": 0.05, "isotope": "2H", "quadrupole_coupling_size_MHz": 0.203, "highest_NQR_line_MHz": 0.155}, "H3": {"Vzz_1e21_V_per_m2": 3.86, "asymmetry": 0.1, "isotope": "2H", "quadrupole_coupling_size_MHz": 0.267, "highest_NQR_line_MHz": 0.207}, "H4": {"Vzz_1e21_V_per_m2": 2.75, "asymmetry": 0.12, "isotope": "2H", "quadrupole_coupling_size_MHz": 0.19, "highest_NQR_line_MHz": 0.148}, "H5": {"Vzz_1e21_V_per_m2": 2.85, "asymmetry": 0.15, "isotope": "2H", "quadrupole_coupling_size_MHz": 0.197, "highest_NQR_line_MHz": 0.155}, "H6": {"Vzz_1e21_V_per_m2": 2.28, "asymmetry": 0.16, "isotope": "2H", "quadrupole_coupling_size_MHz": 0.158, "highest_NQR_line_MHz": 0.124}, "C1": {"Vzz_1e21_V_per_m2": -3.0, "asymmetry": 0.84}, "C2": {"Vzz_1e21_V_per_m2": 3.09, "asymmetry": 0.16}, "C3": {"Vzz_1e21_V_per_m2": 3.74, "asymmetry": 0.73}, "P": {"Vzz_1e21_V_per_m2": -5.49, "asymmetry": 0.88}, "O1": {"Vzz_1e21_V_per_m2": 15.7, "asymmetry": 0.44, "isotope": "17O", "quadrupole_coupling_size_MHz": 9.72, "highest_NQR_line_MHz": 2.82}, "O2": {"Vzz_1e21_V_per_m2": 9.23, "asymmetry": 0.12, "isotope": "17O", "quadrupole_coupling_size_MHz": 5.71, "highest_NQR_line_MHz": 1.71}, "O3": {"Vzz_1e21_V_per_m2": 8.42, "asymmetry": 0.33, "isotope": "17O", "quadrupole_coupling_size_MHz": 5.21, "highest_NQR_line_MHz": 1.53}, "O4": {"Vzz_1e21_V_per_m2": -12.2, "asymmetry": 0.87, "isotope": "17O", "quadrupole_coupling_size_MHz": 7.53, "highest_NQR_line_MHz": 2.04}, "O5": {"Vzz_1e21_V_per_m2": -12.6, "asymmetry": 0.43, "isotope": "17O", "quadrupole_coupling_size_MHz": 7.83, "highest_NQR_line_MHz": 2.27}, "O6": {"Vzz_1e21_V_per_m2": 12.8, "asymmetry": 0.17, "isotope": "17O", "quadrupole_coupling_size_MHz": 7.92, "highest_NQR_line_MHz": 2.36}, "O7": {"Vzz_1e21_V_per_m2": 11.9, "asymmetry": 0.71, "isotope": "17O", "quadrupole_coupling_size_MHz": 7.35, "highest_NQR_line_MHz": 2.04}}}, "structure": {"cell": {"a": 5.222, "b": 5.422, "c": 11.547, "alpha": 83.24, "beta": 87.37, "gamma": 85.91}, "sites": [["Mn", "1a", 0, 0, 0], ["H", "2i", -0.0074, 0.9456, 0.3948], ["H", "2i", 0.2537, 0.0189, 0.2847], ["H", "2i", 0.2404, 0.1786, 0.7821], ["H", "2i", 0.3988, 0.7876, 0.8269], ["H", "2i", 0.4451, 0.1478, 0.8794], ["H", "2i", 0.4898, 0.7134, 0.4881], ["C", "2i", 0.007, 0.6827, 0.6743], ["C", "2i", 0.0874, 0.0814, 0.3352], ["C", "2i", 0.2322, 0.5993, 0.6025], ["P", "2i", 0.2675, 0.4738, 0.138], ["O", "2i", 0.0848, 0.5122, 0.2536], ["O", "2i", 0.1644, 0.2846, 0.0732], ["O", "2i", 0.2853, 0.7373, 0.0817], ["O", "2i", 0.2979, 0.069, 0.8502], ["O", "2i", 0.2969, 0.3757, 0.6017], ["O", "2i", 0.3479, 0.7795, 0.5413], ["O", "2i", 0.4624, 0.6154, 0.8123]], "relaxed_in": "r²SCAN+U+rVV10 (U = 1.7 eV on Mn)", "starting_structure": "a measured one from the Crystallography Open Database"}, "ground_state": {"method": "r²SCAN+U+rVV10", "program": "dft", "energy_above_hull_meV_per_atom": 132, "magnetic_order": "ferromagnetic", "kind_of_order_is_decided_in_this_method": false}, "notes_on_the_results": {"notes": ["By Löwdin's projections, Mn's d orbitals hold 5.18 electrons, and dxy + dx²−y² − (dxz + dyz)/2 − dz² is +0.02, with z along the axis of Vzz. These counts move charge from anions to cations, so they compare only between sites with like neighbours, and to about 0.03 electron. A positive imbalance makes Vzz more positive, but uneven p orbitals, which aren't counted, often outweigh it.", "Where the asymmetry is near 1, Vzz's sign and axis say little.", "The remaining notes are on the crystal's structure and ground state.", "Its volume ends 6% smaller than in the measured structure from which it began. The calculation leaves out thermal and zero-point expansion.", "The magnetic order is undecided, since the lowest states are too close to rank with confidence."]}, "run_times": {"this_property": ["r²SCAN+U+rVV10 single point with electric field gradients (35 atoms, 128 k-points, spin-polarised): 40 s on 16 vCPUs (AMD EPYC).", "r²SCAN+U+rVV10 single point (35 atoms, 128 k-points, spin-polarised): 56 s on 16 vCPUs (AMD EPYC).", "Together these used 26 vCPU-minutes."]}}